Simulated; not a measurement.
{"material": "amorphous SiO₂/largely crystalline HfO₂ with an oxide layer of 50% Sc and 50% Y", "family": "dipole layers between amorphous silica and largely crystalline hafnia", "design": {"dopant": "Y", "codopant": "Sc", "share": 50}, "added_cations_1e14_per_cm2": {"Sc": 3.63, "Y": 3.63}, "method": "Learned potentials made this structure. NEP89 quenched the two films, and PET-MAD relaxed them, and then, with every mass set to 25 u, melted the middle of the stack at 5000 K, held it at 3200 K for 4.5 ps, cooled it to 1400 K in 9 ps and then to 100 K, and relaxed it. r²SCAN at 500 eV (PAW, Γ point, dipole correction) then relaxed it for up to 12 steps, towards 0.12 eV/Å. Atoms tagged 0 stayed where the potentials put them, and those tagged 2 moved as one body. The undoped stacks' and crystalline oxides' values were calculated beforehand in the DFT code, with the same PAW files. A threshold shift is the vacuum step of a blank, which is the same stack with a layer of HfO₂, less this stack's.", "check_against_measurements": "This method missed its check: for six elements, differences between mean shifts were 0.32 V off, where 0.25 was allowed and predicting no change gives 0.44. That supports a large change's direction, and not its size. The other quantities are unchecked. Measured with Sc alone, in other stacks: −0.05 V for a whole film of its oxide, with fixed charge taken out (Adachi et al., ECS Transactions 11(4), 157, 2007). Measured with Y alone, in other stacks: −0.14 V for 0.1 nm of its oxide, and −0.22 V for 0.7 nm (Zheng et al., IEEE Transactions on Electron Devices, 2022).", "limits": "There is no silicon channel, gate metal or fixed charge, and the layer was put at the interface by hand. The potentials have no explicit long-range electrostatics. PET-MAD's energies favour large dipoles more than r²SCAN's do, so it probably exaggerates differences between layers. The slab's free faces can set its gap. The melt's height is fixed by an assumed volume for each oxide, which the added thickness mostly repeats.", "note": "This is one small glass. Its step scatters from glass to glass by 0.6 to 1.2 V, depending on the layer, so only the mean of many is a prediction. A state's shares are as the DFT code divides it among the atoms, and another division would give other shares.", "zero_of_the_shifts": "The blank only adds HfO₂ to HfO₂, which should shift nothing, yet its vacuum step lies 0.26 ± 0.05 V from that of the stack with no layer, for an unknown cause. So the zero of these shifts is unsure by about that much, and those from the blank were mostly more negative than the measured ones.", "threshold_shift_of_all_cells_V": {"mean": -0.287, "standard_error": 0.081, "cells": 128, "mean_from_the_stack_with_no_layer": -0.023}, "r2SCAN": {"vacuum_step_hafnia_less_silica_eV": -0.968, "slab_gap_eV": 3.986, "highest_filled_state_shares": {"Si": 0.0, "O": 0.95, "Hf": 0.05, "Y": 0.0, "Sc": 0.0}, "lowest_empty_state_shares": {"Si": 0.02, "O": 0.46, "Hf": 0.09, "Y": 0.13, "Sc": 0.3}, "threshold_shift_V": -0.949, "largest_force_left_eV_per_angstrom": 0.077, "dopants": {"Sc": {"effective_coordination_number": 4.79, "oxygen_bond_angstrom": 2.073, "share_of_its_oxygens_on_Si": 0.44, "share_of_its_oxygens_on_Hf": 0.67}, "Y": {"effective_coordination_number": 5.33, "oxygen_bond_angstrom": 2.27, "share_of_its_oxygens_on_Si": 0.28, "share_of_its_oxygens_on_Hf": 0.72}}, "Si_O_Si_bridges": 43, "oxygens_on_one_Si": 10, "O_O_bonds": 0}, "structure_from_the_learned_potentials": {"cell_angstrom": [10.5, 10.5, 29.0], "elements": "Si Si O O Si O Si O O O O O Si O O O Si O O O O Si O O Si O O O O O Si O O O O O O Si O O Si O O O Si O O O O O O Si O Si O O O Si O Si Si O Si Si Si Si Si O Si O Si O O O O Hf O Hf O O Hf O O Hf Hf Hf O Hf Hf O Hf O O O O O O O O Hf Hf O O O Hf Hf O Hf O O O O O Hf O O Hf Hf O O O Hf O O O O O Hf O O O Hf Hf O O O O Hf Hf Hf O O O O Y O O O Y Y O O O Sc O Sc O O Y Sc O Sc O O", "tags": "11101100101010010100111100111001100011101110011100100000011110100000011022212222111112112111122221212221221222112112221111211121112221221121212111111111111111111111", "positions_angstrom": [[9.853, 7.806, 11.441], [0.768, 4.997, 11.243], [9.358, 7.875, 9.931], [8.092, 8.083, 7.782], [0.252, 3.011, 9.058], [8.64, 7.826, 12.499], [3.524, 4.917, 7.807], [3.116, 3.634, 6.863], [2.746, 9.678, 10.856], [4.098, 6.416, 5.316], [4.084, 3.049, 11.525], [0.769, 2.7, 5.886], [1.737, 9.562, 12.133], [2.774, 8.664, 6.286], [2.64, 6.227, 7.448], [7.266, 1.48, 10.023], [5.498, 5.743, 5.948], [0.52, 4.494, 9.696], [1.29, 6.825, 5.36], [4.812, 10.078, 5.88], [4.581, 7.999, 10.083], [4.633, 3.416, 10.02], [0.038, 6.379, 11.623], [5.24, 10.414, 10.453], [6.309, 0.128, 6.074], [5.06, 5.32, 7.454], [5.944, 8.302, 12.433], [4.714, 6.102, 12.121], [3.52, 4.376, 9.315], [6.863, 2.955, 7.517], [2.055, 2.389, 6.843], [5.034, 2.159, 9.063], [2.153, 8.4, 13.211], [10.346, 6.828, 7.701], [1.585, 2.335, 8.401], [8.13, 5.674, 8.795], [1.679, 5.884, 14.146], [6.46, 0.654, 11.228], [5.787, 1.334, 12.559], [6.619, 6.899, 5.892], [9.261, 3.036, 11.433], [10.009, 2.196, 10.242], [6.819, 6.616, 10.702], [3.594, 10.123, 8.315], [2.75, 7.057, 6.055], [8.343, 4.291, 10.995], [6.015, 4.267, 10.032], [7.595, 10.166, 11.868], [6.418, 1.572, 5.315], [9.166, 7.465, 5.46], [8.778, 2.087, 12.598], [3.431, 10.082, 6.708], [10.021, 4.987, 5.949], [7.791, 7.989, 6.174], [2.642, 0.963, 6.344], [6.151, 4.342, 5.34], [6.517, 0.387, 7.659], [5.435, 7.237, 11.292], [0.26, 9.127, 11.66], [4.026, 9.537, 9.837], [1.619, 7.482, 14.461], [9.66, 3.036, 7.87], [7.307, 5.19, 10.118], [9.029, 7.041, 8.621], [10.364, 6.546, 6.09], [6.956, 3.012, 5.884], [6.589, 1.735, 8.544], [8.534, 3.008, 5.487], [9.867, 3.431, 6.295], [2.278, 5.198, 11.526], [7.429, 8.824, 12.773], [7.341, 9.453, 5.621], [6.068, 7.428, 23.679], [8.46, 9.177, 21.672], [3.26, 0.427, 23.627], [3.773, 9.472, 16.031], [5.739, 2.178, 21.868], [9.877, 0.424, 22.157], [6.067, 0.428, 23.68], [3.21, 9.178, 21.67], [7.199, 8.34, 16.262], [9.966, 9.364, 17.85], [4.678, 5.546, 17.908], [3.016, 2.155, 19.56], [5.656, 3.704, 18.331], [7.211, 9.177, 23.257], [2.073, 7.551, 18.788], [8.376, 2.163, 19.555], [4.626, 7.428, 22.153], [1.722, 2.286, 17.983], [3.183, 9.115, 19.579], [2.531, 2.971, 13.983], [4.287, 7.397, 20.068], [5.739, 5.677, 21.867], [3.21, 2.178, 21.67], [0.818, 0.424, 23.683], [3.21, 5.681, 21.67], [2.718, 7.767, 15.66], [8.508, 3.928, 23.631], [0.52, 3.908, 18.37], [1.963, 5.674, 23.258], [6.067, 3.928, 23.681], [0.488, 9.176, 21.87], [7.562, 8.013, 18.239], [7.213, 5.677, 23.258], [1.963, 2.175, 23.257], [1.914, 9.958, 16.855], [7.212, 2.176, 23.258], [0.818, 3.925, 23.685], [3.258, 3.927, 23.626], [9.749, 0.516, 19.97], [9.669, 2.27, 17.964], [8.46, 2.178, 21.673], [5.766, 0.497, 18.341], [4.444, 2.084, 18.054], [3.26, 7.428, 23.629], [9.875, 7.425, 22.158], [4.627, 3.928, 22.153], [1.971, 0.286, 19.604], [9.718, 3.842, 20.032], [9.48, 5.075, 17.678], [3.166, 5.772, 19.357], [0.488, 5.675, 21.871], [7.029, 2.128, 17.931], [7.158, 3.984, 19.572], [9.612, 7.49, 20.062], [0.487, 2.176, 21.873], [5.362, 5.866, 16.002], [4.382, 3.909, 19.964], [4.06, 4.939, 14.875], [0.819, 7.425, 23.682], [1.964, 9.174, 23.256], [9.876, 3.925, 22.158], [4.259, 0.376, 14.669], [8.509, 7.428, 23.632], [8.509, 0.426, 23.63], [6.376, 4.159, 16.461], [8.736, 9.197, 19.47], [4.627, 0.429, 22.155], [2.041, 4.437, 15.431], [5.738, 9.178, 21.867], [1.934, 4.132, 19.783], [8.46, 5.679, 21.672], [7.28, 0.209, 19.575], [6.822, 0.839, 14.53], [7.255, 6.494, 15.637], [4.33, 9.533, 17.963], [6.386, 10.309, 16.511], [8.535, 3.47, 16.395], [8.393, 5.804, 19.4], [0.083, 3.788, 12.183], [4.473, 0.459, 20.052], [0.238, 3.551, 15.515], [3.591, 4.71, 12.762], [8.659, 1.737, 15.139], [3.597, 1.512, 13.096], [1.748, 0.532, 12.859], [0.249, 7.856, 15.219], [0.057, 2.067, 13.896], [0.584, 0.601, 18.194], [1.966, 5.088, 17.338], [0.952, 8.207, 17.076], [5.25, 7.955, 16.017], [7.509, 9.265, 14.345]]}, "structure_after_r2SCAN": {"cell_angstrom": [10.5, 10.5, 29.0], "elements": "Si Si O O Si O Si O O O O O Si O O O Si O O O O Si O O Si O O O O O Si O O O O O O Si O O Si O O O Si O O O O O O Si O Si O O O Si O Si Si O Si Si Si Si Si O Si O Si O O O O Hf O Hf O O Hf O O Hf Hf Hf O Hf Hf O Hf O O O O O O O O Hf Hf O O O Hf Hf O Hf O O O O O Hf O O Hf Hf O O O Hf O O O O O Hf O O O Hf Hf O O O O Hf Hf Hf O O O O Y O O O Y Y O O O Sc O Sc O O Y Sc O Sc O O", "tags": "11101100101010010100111100111001100011101110011100100000011110100000011022212222111112112111122221212221221222112112221111211121112221221121212111111111111111111111", "positions_angstrom": [[10.067, 7.867, 11.386], [0.88, 5.012, 11.202], [9.459, 7.866, 9.91], [8.092, 8.083, 7.782], [0.262, 3.028, 9.053], [8.87, 7.863, 12.461], [3.524, 4.917, 7.807], [3.116, 3.634, 6.863], [2.948, 9.895, 10.862], [4.098, 6.416, 5.316], [4.293, 3.078, 11.522], [0.769, 2.7, 5.886], [1.934, 9.672, 12.115], [2.774, 8.664, 6.286], [2.64, 6.227, 7.448], [7.403, 1.575, 9.934], [5.498, 5.743, 5.948], [0.546, 4.522, 9.668], [1.29, 6.825, 5.36], [4.812, 10.078, 5.88], [4.712, 8.096, 10.1], [4.693, 3.445, 9.99], [0.321, 6.471, 11.557], [5.426, 10.474, 10.337], [6.309, 0.128, 6.074], [5.06, 5.32, 7.454], [6.178, 8.412, 12.455], [4.754, 6.313, 12.142], [3.536, 4.366, 9.309], [6.863, 2.955, 7.517], [2.055, 2.389, 6.843], [5.053, 2.17, 9.052], [2.45, 8.465, 13.075], [10.346, 6.828, 7.701], [1.585, 2.335, 8.401], [8.13, 5.674, 8.795], [2.317, 5.981, 14.154], [6.687, 0.648, 11.099], [6.128, 1.344, 12.446], [6.619, 6.899, 5.892], [9.3, 3.062, 11.463], [10.076, 2.236, 10.282], [6.913, 6.646, 10.752], [3.594, 10.123, 8.315], [2.75, 7.057, 6.055], [8.338, 4.29, 11.038], [6.034, 4.34, 9.978], [7.851, 10.096, 11.519], [6.418, 1.572, 5.315], [9.166, 7.465, 5.46], [8.887, 2.079, 12.626], [3.431, 10.082, 6.708], [10.021, 4.987, 5.949], [7.791, 7.989, 6.174], [2.642, 0.963, 6.344], [6.151, 4.342, 5.34], [6.517, 0.387, 7.659], [5.573, 7.374, 11.321], [0.48, 9.195, 11.586], [4.159, 9.622, 9.809], [2.148, 7.582, 14.416], [9.66, 3.036, 7.87], [7.34, 5.216, 10.137], [9.029, 7.041, 8.621], [10.364, 6.546, 6.09], [6.956, 3.012, 5.884], [6.589, 1.735, 8.544], [8.534, 3.008, 5.487], [9.867, 3.431, 6.295], [2.387, 4.974, 11.537], [7.7, 8.939, 12.649], [7.341, 9.453, 5.621], [6.879, 7.926, 23.47], [9.271, 9.675, 21.463], [4.071, 0.925, 23.418], [4.337, 9.735, 15.906], [6.55, 2.676, 21.66], [10.688, 0.922, 21.949], [6.878, 0.926, 23.471], [4.022, 9.676, 21.461], [7.788, 8.718, 16.091], [10.669, 9.852, 17.665], [5.372, 5.975, 17.681], [3.781, 2.653, 19.344], [6.413, 4.184, 18.138], [8.023, 9.675, 23.048], [2.813, 8.013, 18.658], [9.115, 2.614, 19.373], [5.437, 7.926, 21.944], [2.489, 2.811, 17.674], [3.925, 9.6, 19.387], [2.971, 3.053, 13.955], [5.062, 7.89, 19.846], [6.55, 6.175, 21.658], [4.021, 2.677, 21.462], [1.629, 0.922, 23.474], [4.021, 6.179, 21.462], [3.307, 8.036, 15.498], [9.319, 4.426, 23.423], [1.222, 4.372, 18.253], [2.774, 6.173, 23.049], [6.878, 4.427, 23.472], [1.299, 9.674, 21.661], [8.304, 8.407, 18.061], [8.024, 6.175, 23.049], [2.774, 2.673, 23.049], [2.553, 10.267, 16.758], [8.023, 2.674, 23.049], [1.629, 4.424, 23.477], [4.07, 4.425, 23.417], [10.518, 0.982, 19.769], [10.418, 2.736, 17.822], [9.271, 2.676, 21.464], [6.504, 0.974, 18.111], [5.194, 2.578, 17.84], [4.071, 7.926, 23.42], [10.687, 7.923, 21.949], [5.438, 4.426, 21.945], [2.739, 0.823, 19.383], [10.471, 4.332, 19.864], [10.215, 5.55, 17.514], [3.927, 6.246, 19.178], [1.299, 6.173, 21.662], [7.768, 2.604, 17.745], [7.937, 4.462, 19.354], [10.407, 7.982, 19.839], [1.298, 2.674, 21.664], [5.966, 6.212, 15.735], [5.172, 4.406, 19.771], [4.658, 5.021, 14.807], [1.631, 7.923, 23.474], [2.776, 9.672, 23.048], [10.687, 4.423, 21.95], [4.725, 0.615, 14.58], [9.32, 7.926, 23.423], [9.32, 0.924, 23.421], [7.092, 4.619, 16.256], [9.465, 9.667, 19.268], [5.438, 0.927, 21.946], [2.732, 4.546, 15.513], [6.549, 9.676, 21.658], [2.714, 4.551, 19.616], [9.271, 6.177, 21.464], [8.03, 0.687, 19.354], [7.492, 1.244, 14.301], [7.814, 6.924, 15.324], [5.033, 10.033, 17.77], [7.154, 10.721, 16.335], [9.239, 3.92, 16.255], [9.127, 6.312, 19.209], [0.094, 3.89, 12.179], [5.251, 0.95, 19.845], [0.856, 3.877, 15.417], [3.802, 4.789, 12.76], [9.318, 2.101, 15.103], [3.952, 1.567, 13.003], [1.98, 0.618, 12.895], [0.812, 7.964, 15.229], [0.579, 2.343, 13.838], [1.328, 1.057, 17.985], [2.625, 5.586, 17.231], [1.554, 8.509, 17.013], [5.849, 8.295, 15.976], [7.928, 9.601, 14.12]]}, "run_times": ["melt and quench of 2 cells with the learned potential PET-MAD, 64 runs (164 atoms): 2,066 to 5,312 s each on 4 vCPUs (AMD EPYC, Intel Xeon).", "r²SCAN relaxation, 128 runs (164 atoms): 88 to 698 s each on 16 vCPUs (AMD EPYC, Intel Xeon).", "HSE06 single point, 4 runs (164 atoms): 453 to 908 s each on 16 vCPUs (AMD EPYC, Intel Xeon)."]}